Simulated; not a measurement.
{"formula": "Sr2CrSbO6", "space_group": "C2/m", "property": "magnetic ground state among collinear orders", "method": {"name": "r²SCAN+U (U = 1 eV on Cr)", "program": "dft", "known_error": "On oxides and halides with a U in our tests, it told rightly whether a magnet has a net moment or is an antiferromagnet in 158 of 184, missed measured ordered moments by 0.3 μB on average, and gave an order to 10 of 11 that really have none."}, "notes": ["The moments are spins alone, and a site's is that within a sphere whose radius is about 0.4 of its atom's shortest bond.", "The values with spin–orbit coupling rest on a further run, with no atom moved and the spins started along c. All the others leave it out.", "In our tests on oxides, the gap in r²SCAN with a U missed measured ones by 0.5 eV on average, and was about as often too wide as too narrow."], "caution": "Some of these results are doubtful; see the notes after them.", "values": {"magnetic_order": "antiferromagnetic", "kind_of_order_is_decided_in_this_method": true, "net_moment_μB_per_formula_unit": 0.0, "site_moments_μB": {"Cr": [2.43, -2.43]}, "with_spin_orbit": {"sizes_of_spin_moments_μB": {"Cr": 2.43}}, "without_it_on_the_same_k_points": {"sizes_of_spin_moments_μB": {"Cr": 2.43}}, "list_of_orders": [{"order": "the ground state's order (spins opposed in 3/5 of the Cr–Cr pairs at 5.57 Å and all at 5.61 Å)", "energy_meV_per_magnetic_atom": -0.5}, {"order": "spins opposed in 3/5 of the Cr–Cr pairs at 5.57 Å and none at 5.61 Å", "energy_meV_per_magnetic_atom": -0.2}, {"order": "parallel spins", "energy_meV_per_magnetic_atom": 0}, {"order": "spins opposed in 2/5 of the Cr–Cr pairs at 5.57 Å and all at 5.61 Å", "energy_meV_per_magnetic_atom": 0.1}]}, "structure": {"cell": {"a": 9.649, "b": 5.565, "c": 5.608, "beta": 125.55}, "sites": [["Sr", "4i", 0.2503, 0, 0.7478], ["Cr", "2a", 0, 0, 0], ["Sb", "2d", 0, 0.5, 0.5], ["O", "4i", 0.2514, 0, 0.1993], ["O", "8j", 0.0274, 0.251, 0.2792]], "relaxed_in": "r²SCAN+U (U = 1 eV on Cr)", "starting_structure": "a calculated one from the Materials Project"}, "ground_state": {"method": "r²SCAN+U", "program": "dft", "energy_above_hull_meV_per_atom": 0}, "notes_on_the_results": {"notes": ["By their coarse meshes of k-points, the list's energies can be several meV off.", "Spins are opposed in 3/5 of the Cr–Cr pairs at 5.57 Å and in all at 5.61 Å. The spins form alternating (1 1 −1) layers, 4.0 Å apart.", "This is the lowest state found from eight collinear starts. The list's distances and energies, per Cr, are from rougher runs with fewer k-points, on the structure relaxed from parallel spins. With the full k-points, and relaxed only where that promised a gain, this state lies 0.8 meV per Cr below parallel spins. The list leaves out further states, from +1.0 up."]}}